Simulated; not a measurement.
{"formula": "K2(ClF4)(HF2)", "space_group": "P-1", "property": "band gap", "method": {"name": "HSE06, without phonons or spin–orbit coupling, but for the values that name the coupling", "program": "dft"}, "notes": ["Coordinates of k are in the reciprocal axes of the conventional cell."], "caution": "The crystal's structure or ground state is in some doubt; see the notes after the results.", "values": {"band_gap_eV": 5.76, "gap_type": "indirect", "valence_top_at": "zone-boundary point k = (0, 0, 0.5)", "conduction_bottom_at": "zone-boundary point k = (0.5, 0, −0.5)", "least_direct_gap_eV": 5.84, "least_direct_gap_at": "zone-boundary point k = (0, 0, 0.5)", "band_gap_with_spin_orbit_eV": 5.76}, "structure": {"cell": {"a": 5.405, "b": 5.147, "c": 7.109, "alpha": 93.12, "beta": 110.97, "gamma": 121.22}, "sites": [["K", "2i", 0.4323, 0.711, 0.1894], ["H", "1a", 0, 0, 0], ["Cl", "1g", 0, 0.5, 0.5], ["F", "2i", 0.1155, 0.9047, 0.9398], ["F", "2i", 0.0668, 0.3574, 0.7291], ["F", "2i", 0.4295, 0.7197, 0.5764]], "relaxed_in": "r²SCAN", "starting_structure": "a calculated one from the Alexandria database"}, "ground_state": {"method": "r²SCAN", "program": "dft", "energy_above_hull_meV_per_atom": 25, "band_gap_eV": 4.22, "magnetic_order": "none"}, "notes_on_the_results": {"notes": ["Spin–orbit coupling doesn't change the gap in r²SCAN on this structure, and so is taken not to change HSE06's.", "The remaining notes are on the crystal's structure and ground state.", "The crystal's relaxation moved far from the starting structure."], "on_the_method": {"known_error": "In our tests on ten ionic halides to which it gave 4 to 6 eV, HSE06 was 1.1 to 2.6 eV narrower than the measured band gap."}}, "run_times": {"this_property": ["HSE06 single point with band energies (10 atoms, 48 k-points, bands at 4 k-points): 16 s on 16 vCPUs (Intel Xeon).", "r²SCAN+SOC single point with band energies (10 atoms, 80 k-points, with a search for the band edges over many further k-points): 16 s on 16 vCPUs (Intel Xeon).", "Together these used 8.5 vCPU-minutes.", "Of these, the runs added for a study of the band edges with spin–orbit coupling (methods run: r²SCAN+SOC) used 4.3 vCPU-minutes.", "A calculation may also rest on runs that weren't added for it."]}}